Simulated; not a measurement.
{"formula": "Co(IO3)2·4H2O", "space_group": "P2_1/c", "property": "magnetic ground state among collinear orders", "method": {"name": "r²SCAN+rVV10", "program": "dft", "known_error": "On insulators without a U in our tests, it told rightly whether a magnet has a net moment or is an antiferromagnet in 124 of 135, missed measured ordered moments by 0.4 μB on average, and gave an order to 9 of 22 that really have none. Its competing phases and elements may have used any of our builds. Put on one zero, their energies agreed within 0.13 meV per atom in nine of ten, but about one magnetic run in fifty ended in another state."}, "notes": ["The moments are spins alone, and a site's is that within a sphere whose radius is about 0.4 of its atom's shortest bond.", "A label such as O2 counts that element's sites, in the structure's order.", "The values with spin–orbit coupling rest on a further run, with no atom moved and the spins started along c. All the others leave it out.", "Without a U, the gap in r²SCAN+rVV10 of a compound with moments on an open d shell can be several times too narrow."], "caution": "Some of these results are doubtful; see the notes after them.", "structure": {"cell": {"a": 8.325, "b": 6.277, "c": 8.364, "beta": 99.62}, "sites": [["Co", "2a", 0, 0, 0], ["H", "4e", 0.01, 0.1172, 0.3113], ["H", "4e", 0.1598, 0.5101, 0.261], ["H", "4e", 0.2684, 0.613, 0.728], ["H", "4e", 0.2799, 0.7198, 0.5568], ["I", "4e", 0.3399, 0.1854, 0.5339], ["O", "4e", 0.0659, 0.5866, 0.2898], ["O", "4e", 0.1186, 0.2131, 0.4816], ["O", "4e", 0.2412, 0.5937, 0.6099], ["O", "4e", 0.3447, 0.5789, 0.9415], ["O", "4e", 0.3492, 0.1073, 0.744]], "relaxed_in": "r²SCAN+rVV10", "starting_structure": "a measured one from the Crystallography Open Database"}, "values": {"magnetic_order": "ferromagnetic", "kind_of_order_is_decided_in_this_method": false, "net_moment_μB_per_formula_unit": 3.0, "magnetisation_T": 0.16, "site_moments_μB": {"Co": 2.57, "O2": 0.04}, "with_spin_orbit": {"sizes_of_spin_moments_μB": {"Co": 2.57}, "net_spin_moment_μB_per_formula_unit": 3.0}, "without_it_on_the_same_k_points": {"sizes_of_spin_moments_μB": {"Co": 2.57}, "net_spin_moment_μB_per_formula_unit": 3.0}, "list_of_orders": [{"order": "parallel spins", "energy_meV_per_magnetic_atom": 0}, {"order": "spins opposed in half of the Co–Co pairs at 5.23 Å, all at 6.28 Å and all at 8.32 Å", "energy_meV_per_magnetic_atom": 0.1}, {"order": "spins opposed in half of the Co–Co pairs at 5.23 Å, none at 6.28 Å and none at 8.32 Å", "energy_meV_per_magnetic_atom": 0.1}, {"order": "spins opposed in all of the Co–Co pairs at 5.23 Å, none at 6.28 Å and none at 8.32 Å", "energy_meV_per_magnetic_atom": 0.1}]}, "ground_state": {"method": "r²SCAN+rVV10", "program": "dft", "energy_above_hull_meV_per_atom": 10}, "notes_on_the_results": {"notes": ["By their coarse meshes of k-points, the list's energies can be several meV off.", "The lowest orders that were compared lie within 1 meV per magnetic atom of each other, so in this method the crystal would order only below about 10 K, if at all, unless other pairs of spins couple more strongly.", "Its volume ends 6% smaller than in the measured structure from which it began. The calculation leaves out thermal and zero-point expansion.", "Learned potentials relaxed some other structures of this formula and put them higher, and DFT didn't calculate them, so one may still be lower.", "The magnetic order is undecided, since the lowest states are too close to rank with confidence. One of them has opposed spins and no net moment, and the values are for another.", "This is the lowest state found from nine collinear starts. The list's distances and energies, per Co, are from rougher runs with fewer k-points, on the structure relaxed from parallel spins. With the full k-points, and relaxed only where that promised a gain, the best other state of short period (spins opposed in all of the pairs at 5.23 Å, none at 6.28 Å and none at 8.32 Å) lies 0.1 meV per Co higher. An order that turns over less often, as with two layers up and two down, or unevenly, as with one spin in four, lies closer to parallel spins, at +0.1 meV per Co with the full k-points, but isn't counted as the best other state. In the rougher runs, an opposed order at +0.5 meV per Co has a gap in r²SCAN+rVV10 that is 0.05 eV wider than parallel spins'. The list leaves out further states, from +0.2 up."]}}